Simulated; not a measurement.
{"formula": "Nb4BSe5", "space_group": "C2/m", "property": "plasma frequency and Fermi velocity", "method": {"name": "r²SCAN", "program": "The DFT code and BoltzTraP2 26.3.1", "known_error": "In our tests on 28 metals, its plasma frequencies missed the measured ones by 13% in the median and were mostly too high, most of all in the magnets Fe and FeSn, at 1.7 and 2.6 times the measured."}, "notes": ["BoltzTraP2 interpolated the bands from 861 irreducible k-points. The sums over the Fermi surface are at 300 K, without spin–orbit coupling. The plasma frequency is Drude's, unscreened. All electrons are taken to have one mean free path λ, which isn't calculated. Correlations that make electrons heavier are left out."], "values": {"plasma_frequency_eV": 2.17, "rms_fermi_velocity_1e5_m_per_s": 4.17, "resistivity_times_mean_free_path_1e-16_ohm_m2": 46.3, "lowest_plasma_frequency_eV": 0.82, "highest_plasma_frequency_eV": 3.36, "resistivity_times_mean_free_path_along_best_axis_1e-16_ohm_m2": 21.7, "resistivity_times_mean_free_path_along_worst_axis_1e-16_ohm_m2": 261}, "structure": {"cell": {"a": 16.023, "b": 3.481, "c": 7.26, "beta": 102.91}, "sites": [["Nb", "4i", 0.1391, 0, 0.0711], ["Nb", "4i", 0.4986, 0, 0.2081], ["B", "2a", 0, 0, 0], ["Se", "2c", 0, 0, 0.5], ["Se", "4i", 0.3291, 0, 0.1705], ["Se", "4i", 0.3376, 0, 0.6617]], "relaxed_in": "r²SCAN", "starting_structure": "a calculated one from the Alexandria database"}, "ground_state": {"method": "r²SCAN", "program": "dft", "energy_above_hull_meV_per_atom": 33, "magnetic_order": "none"}, "notes_on_the_results": {"notes": ["The plasma frequency is 3.36 eV along b, 1.48 at 4° from c and 0.82 at 4° from the normal to the bc plane, with a root mean square of 2.17. On their own k-mesh, these sums have 0.20 states per eV and atom at the Fermi level.", "The resistivity times λ is 21.7 × 10⁻¹⁶ Ω m² along b, 67.1 along c and 261 normal to the bc plane, with a harmonic mean of 46.3."]}, "run_times": {"this_property": ["r²SCAN single point with band energies, 5 runs (10 atoms, 240 k-points): from 11 s (bands at 113 k-points) to 29 s (bands at 861 k-points) on 16 vCPUs (AMD EPYC), summing to 90 s.", "BoltzTraP2, band interpolation and Boltzmann transport, 3 runs (10 atoms, 4 bands): from 2 s (113 irreducible k-points) to 5 s (861 irreducible k-points) on 4 vCPUs (AMD EPYC), summing to 10 s.", "Together these used 25 vCPU-minutes."]}}